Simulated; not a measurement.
{"formula": "CrMn", "space_group": "Pm-3m", "property": "relaxed structure and formation energy", "method": {"name": "r²SCAN", "program": "dft", "known_error": "On magnetic metals in our tests, it missed measured formation enthalpies by 0.08 eV per atom and volumes by 2% on average. Its competing phases and elements may have used any of our builds. Put on one zero, their energies agreed within 0.13 meV per atom in nine of ten, but about one magnetic run in fifty ended in another state."}, "notes": ["A learned potential took the relaxation's first steps, and DFT finished it. No distortion of lower symmetry was looked for, except any that an order of spins or orbitals brings, so the crystal may be unstable against one.", "The hull is built from a list of measured and predicted phases of these elements, in the same method. Most of those were relaxed by a learned potential and then loosely by DFT, which in a few left the potential's cell as it was.", "In our tests the cohesive energies of 22 transition metals missed by 0.4 eV per atom on average, and a compound carries its elements' errors in proportion.", "The states at the Fermi level are averaged over about 0.1 eV.", "The formation energy is relative to antiferromagnetic bcc Cr and antiferromagnetic δ-Mn (lower in r²SCAN than its usual form).", "r²SCAN puts the magnetic metals Cr, Fe and Co too low in energy beside many of their compounds, so one that has been made can seem unstable, most of all where that element is among its competing phases. In our tests, the formation energies of CoSb, Co₂P, Zr₂Co, HfCo₂, FeGe, FeSi and Cr₃Si lay about 0.1 to 0.2 eV per atom above measured ones, but those of Pt's alloys with Cr or Fe (CrPt₃, FePt, FePt₃ and Fe₃Pt) lay about as far below.", "r²SCAN can give a metal moments that are too large, or that the real one lacks, and can choose the wrong order.", "r²SCAN's large moments on Cr or Mn made several metals' volumes over 5% too large in our tests."], "caution": "Some of these results are doubtful; see the notes after them.", "structure": {"cell": {"a": 3.044}, "sites": [["Cr", "1a", 0, 0, 0], ["Mn", "1b", 0.5, 0.5, 0.5]], "relaxed_in": "r²SCAN", "before_relaxation": {"source": "a calculated one from the Alexandria database", "space_group": "P2_1/m", "cell": {"a": 2.452, "b": 3.976, "c": 4.695, "beta": 100.51}, "sites": [["Cr", "2e", 0.1159, 0.25, 0.3678], ["Mn", "2e", 0.6558, 0.25, 0.8702]]}}, "values": {"formation_energy_eV_per_atom": 0.023, "energy_above_hull_meV_per_atom": 23, "cohesive_energy_eV_per_atom": 3.34, "band_gap_eV": 0.0, "states_at_fermi_level_per_eV_per_atom": 0.67, "unenhanced_sommerfeld_coefficient_mJ_per_K2_per_mol_of_atoms": 1.57, "density_g_per_cm3": 6.3, "volume_Å3_per_atom": 14.1, "magnetic_order": "ferrimagnetic", "kind_of_order_is_decided_in_this_method": true, "net_moment_μB_per_formula_unit": 0.71, "dimensions_of_bonding": 3, "is_polar": false, "nearest_neighbours_Å": {"Cr–Mn": 2.64}, "neighbours": {"Cr": "8 Mn at 2.64 Å and 6 Cr at 3.04 Å", "Mn": "8 Cr at 2.64 Å and 6 Mn at 3.04 Å"}, "lowest_mixture_of_other_formulas": [{"formula": "Cr", "share_of_atoms": 0.5}, {"formula": "Mn", "share_of_atoms": 0.5}], "energy_above_that_mixture_meV_per_atom": 23}, "notes_on_the_results": {"notes": ["The crystal's relaxation moved far from the starting structure.", "The crystal's relaxation began in space group P2_1/m with 4 atoms in the primitive cell, and ended within 0.03 Å of the higher symmetry of space group Pm-3m.", "Learned potentials relaxed some other structures of this formula and put them higher, and DFT didn't calculate them. The nearest is in space group Cmmm, and is estimated to lie about 230 meV per atom higher.", "The relaxed crystal is itself among the listed phases, one built by analogy with a form of VMn."]}, "run_times": {"relaxation_and_ground_state": ["The learned potential PET-OMat, first guess at the structure, which DFT may not use (4 atoms): 11 s on 4 vCPUs (AMD EPYC).", "r²SCAN single point, 3 runs (4 atoms, spin-polarised): from 22 s (192 k-points) to 62 s (1,008 k-points, light settings) on 4 vCPUs (Intel Xeon), summing to 2.4 min.", "r²SCAN relaxation, 14 runs (spin-polarised): from 13 s (8 atoms, 7×7×7 k-mesh, 2 steps) to 1.7 min (8 atoms, 350 k-points, 17 steps) on 16 vCPUs (Intel Xeon), summing to 8.1 min.", "r²SCAN single point, 19 runs (spin-polarised): from 9 s (4 atoms, 784 k-points, light settings) to 64 s (4 atoms, 1,008 k-points, light settings) on 4 vCPUs (Intel Xeon), summing to 7.0 min.", "r²SCAN single point, 4 runs (8 atoms, spin-polarised): from 5 s (512 k-points, light settings) to 23 s (780 k-points) on 16 vCPUs (Intel Xeon), summing to 47 s.", "r²SCAN single point with band energies (2 atoms, 7,260 k-points, bands at 594 k-points, spin-polarised): 32 s on 4 vCPUs (Intel Xeon).", "Together these used 3.0 vCPU-hours."]}}